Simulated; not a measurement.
{"formula": "MnPd3Cu4", "space_group": "I4/mmm", "property": "Bader charges", "method": {"name": "r²SCAN, with Bader's analysis of the density", "program": "our DFT code", "known_error": "In our tests on over 100 crystals, our DFT code's and VASP's mean charges of an element differed by 0.01 e in the median, and by about 0.3 e at most, in perchlorates, where our DFT code's match a calculation with all the electrons."}, "notes": ["Sites are numbered by element in the order of the structure's list, and are given only where an element's atoms differ by 0.05 e or more.", "A Bader charge is not an oxidation state: in a salt it's usually smaller, and in an alloy it also counts how the atoms share the space.", "Our own script averages the atoms' charges, and gives any maximum of the density on a bond between two like atoms of a non-metal or metalloid to those atoms.", "Electrons between the atoms, as in an electride, count as an atom's unless the density has a maximum there.", "The remaining notes are on the crystal's structure and ground state.", "r²SCAN can give a metal moments that are too large, or that the real one lacks, and can choose the wrong order."], "caution": "The crystal's structure or ground state is in some doubt; see the notes after the results.", "values": {"mean_charges_e": {"Mn": 0.83, "Pd": -0.38, "Cu": 0.08}, "charges_of_unlike_sites_e": {"Pd1": -0.58, "Pd2": -0.29}, "mean_basin_volumes_Å3": {"Mn": 11.2, "Pd": 15.9, "Cu": 11.7}}, "structure": {"cell": {"a": 3.887, "c": 14.038}, "sites": [["Mn", "2a", 0, 0, 0], ["Pd", "2b", 0, 0, 0.5], ["Pd", "4e", 0, 0, 0.2506], ["Cu", "8g", 0, 0.5, 0.126]], "relaxed_in": "r²SCAN", "starting_structure": "a calculated one from the Alexandria database"}, "ground_state": {"method": "r²SCAN", "program": "our DFT code", "energy_above_hull_meV_per_atom": 64, "magnetic_order": "antiferromagnetic", "kind_of_order_is_decided_in_this_method": false}, "notes_on_the_results": {"notes": ["The remaining notes are on the crystal's structure and ground state.", "Another structure of this formula, one from Alexandria in space group Immm, lies 48 meV per atom below the crystal.", "The magnetic order is undecided, since the lowest states are too close to rank with confidence."]}, "run_times": {"this_property": ["Our DFT code, r²SCAN single point with Bader charges (16 atoms, 486 k-points, spin-polarised): 48 s on 16 vCPUs (Intel Xeon)."]}}